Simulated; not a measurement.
{"property": "hyperfine couplings of a paramagnetic defect, as ESR and ENDOR would see them", "host": "orthorhombic Si₂N₂O", "formula": "Si2N2O", "defect": "P on a site of Si", "symbol": "P_Si", "charge": 0, "spin_S": "1/2", "method": "Every coupling is calculated by DFT, and not measured, in the plane-wave PAW program VASP 6.6.1 (a patched build), with the tensors as in Szász, Hornos, Marsman and Gali (Phys. Rev. B 88, 075202). Each is under its method's name: the screened hybrid HSE06; DD-PBE0, an unscreened hybrid with a share of 1/ε∞ = 0.311 of exact exchange (with ε∞ from r²SCAN in our DFT code); the meta-GGA r²SCAN; or the GGA PBEsol. With less exact exchange a trapped carrier tends to spread further. The cell has 160 sites, on r²SCAN's lattice from our DFT code, with the Γ point alone, a cutoff of 400 eV and the PAW files N, O, P_GW and Si_GW. The starting structure and the spin came from an earlier search over sites, shapes and spins, in r²SCAN and HSE06 in our DFT code. HSE06 relaxed it at that spin, aiming at forces under 0.05 eV/Å. Each method was then made self-consistent at that one structure and spin, from HSE06's orbitals. The contact term includes VASP's perturbative term for the core's polarisation at N and O, which VASP finds with a GGA's potential in every method. It leaves out the frozen core's polarisation at P and Si. The calculation is scalar-relativistic, with no spin–orbit coupling, and so has no g shift and no orbital term. It has no vibrations either. Nuclear spins, moments and abundances are from EasySpin's table, after Stone (IAEA INDC(NDS)-0658 and 0650).", "lab_check": "For nuclei other than transition-metal guests' own, the method passed its check against 73 measured couplings of 45 centres: HSE06's median error in a coupling's size was 7%, with 65 within 30%. DD-PBE0's was 7%, r²SCAN's 10% and PBEsol's 19%. HSE06's median error in 16 measured quadrupole couplings' sizes was 8%, and 58 of 71 centres had the point group of their source's model. Signs weren't checked, and many of the measured values were read from abstracts or from others' tables. Another 8 measured centres have no finished calculation.", "known_error": "In tests in HSE06 on a few centres, the largest coupling of the atom with the most spin changed by up to 7% in a cell twice as large (5 centres, in SiC, AlN, Si₃N₄ and HfO₂), by up to 3% with a higher cutoff and finer grids (9 centres), and by under 1% when relaxed further (10). In the first two of those tests, weaker couplings changed by up to 11% and 6%. All of those were at the Γ point. For five more centres in smaller cells of InGaZnO₄, In₂O₃ and ZnO, three of them at a mean-value point, the higher cutoff and finer grids changed none by over 4%. In narrower gaps the spin reaches further, and the errors are larger: for Se⁺ in Si, in PBEsol, 512 sites on a mesh changed the nearest Si's coupling by about 20%, and a weaker one by over a factor of two. Each PAW file was tested on a few small radicals or free ions, against all-electron X2C in PySCF in the same functional, with the coupling's operator by our own code. Each isotope below has VASP's error in a for the worst test with s-like spin, and for the worst with pure p or d spin, whose a comes from polarisation alone, where there was such a test. Those errors are percentages of the all-electron HSE06 value, and a positive one lies on the side away from zero. With p or d spin, much of r²SCAN's and PBEsol's difference from HSE06 in a is this error in the core's treatment, so b and the atoms' spins compare the functionals more fairly. The field gradients weren't tested in that way. Quadrupole couplings of B, Zn, Ga, Ge and In may be somewhat off. Searching 61 defects again, with three times the random moves, found a lower state at 7 of their 183 stable charges (4%).", "definitions": "Couplings are for H = S·A·I, with the state's whole spin S, and include the sign of the isotope's magnetic moment. The isotropic part a is the contact term. The axial part b is half of the dipolar principal value of largest size, so an axial tensor has a + 2b along its axis and a − b across it. At g = 2, 28.0 MHz splits a line by 1 mT. Vzz is the electric field gradient's principal value of largest size, and η is |Vxx − Vyy|/|Vzz|. In the methods other than HSE06, b and Vzz are from the principal values whose axes lie nearest to HSE06's. An atom's spin is the net spin, in electrons, of all the space that is nearer to it than to any other atom, so a vacancy's is shared among its neighbours. The parts by angular momentum are those within its PAW sphere, which misses much of a diffuse orbital and can take in some of a neighbour's. Places are in Å from the defect's middle. They and the axes are in the Cartesian frame of the primitive cell below. A small v is a vacancy.", "notes": ["In the search this charge was never the lowest, at any Fermi level in the gap, so it would be seen only out of equilibrium, as after light or irradiation."], "structure_in_HSE06": {"in_words": "One P lies on a 4-fold site of Si, with 1 O at 1.69 Å and 3 N at 1.70 to 1.81 Å.", "atoms_as_element_x_y_z_spin": ["P 0.00 0.00 0.00 0.46", "O -1.50 0.15 0.76 0.17", "N 1.01 1.12 0.80 0.05", "N 0.45 -1.50 0.74 0.00", "N 0.73 -0.33 -1.62 0.21"]}, "spin_on_all_atoms_by_element": {"HSE06": {"N": 0.3, "O": 0.19, "P": 0.46, "Si": 0.05}, "DD-PBE0": {"N": 0.3, "O": 0.19, "P": 0.47, "Si": 0.05}, "r²SCAN": {"N": 0.29, "O": 0.19, "P": 0.46, "Si": 0.05}, "PBEsol": {"N": 0.31, "O": 0.19, "P": 0.43, "Si": 0.07}}, "isotopes": {"³¹P": {"I": "1/2", "γ/2π_MHz/T": 17.251, "natural_abundance_percent": 100.0, "tests_on_radicals": {"with s-like spin": {"all_electron_a_in_HSE06_MHz": 1159, "VASP's_error_percent": {"HSE06": 2, "r²SCAN": -4, "PBEsol": 3}}, "with pure p spin": {"all_electron_a_in_HSE06_MHz": 131, "VASP's_error_percent": {"HSE06": 14, "r²SCAN": -21, "PBEsol": 31}}, "VASP's_error_in_b_in_HSE06_percent": -1}}, "¹⁷O": {"I": "5/2", "γ/2π_MHz/T": -5.774, "Q_barn": -0.0256, "natural_abundance_percent": 0.038, "tests_on_radicals": {"with s-like spin": {"all_electron_a_in_HSE06_MHz": -275, "VASP's_error_percent": {"HSE06": 3, "r²SCAN": 15, "PBEsol": 6}}, "with pure p spin": {"all_electron_a_in_HSE06_MHz": -58.8, "VASP's_error_percent": {"HSE06": 5, "r²SCAN": 69, "PBEsol": 19}}, "VASP's_error_in_b_in_HSE06_percent": 2}}, "¹⁴N": {"I": "1", "γ/2π_MHz/T": 3.078, "Q_barn": 0.02044, "natural_abundance_percent": 99.632, "tests_on_radicals": {"with s-like spin": {"all_electron_a_in_HSE06_MHz": 127, "VASP's_error_percent": {"HSE06": 2, "r²SCAN": 13, "PBEsol": 5}}, "with pure p spin": {"all_electron_a_in_HSE06_MHz": 26.2, "VASP's_error_percent": {"HSE06": 6, "r²SCAN": 67, "PBEsol": 22}}, "VASP's_error_in_b_in_HSE06_percent": 3}}, "²⁹Si": {"I": "1/2", "γ/2π_MHz/T": -8.465, "natural_abundance_percent": 4.6832, "tests_on_radicals": {"with s-like spin": {"all_electron_a_in_HSE06_MHz": -416, "VASP's_error_percent": {"HSE06": 1, "r²SCAN": -5, "PBEsol": 2}}, "with pure p spin": {"all_electron_a_in_HSE06_MHz": -145, "VASP's_error_percent": {"HSE06": 3, "r²SCAN": -15, "PBEsol": 8}}, "VASP's_error_in_b_in_HSE06_percent": -1}}}, "about_the_shells": "No symmetry was imposed on the runs. The approximate point group has those of the crystal's operations that keep the nearby atoms within 0.07 Å (0.2 Å in a flexible network, if its bonds match), and the main spins and their couplings within 15%, in HSE06 or on a mesh if one was run. Spins and tensors are averaged over it, since the supercell and its k-point often have less symmetry than the defect. Where they split like nuclei by more than that, the group found is too low. A shell is the nuclei of one element that lie about as far from the defect's middle and whose principal values match within about 5% of the largest, by symmetry or by chance. Its values are their mean, and its place, neighbours and axis are those of one of them. Only the defect's own atoms, those with the most spin and the most strongly coupled are given, and none that lies nearly as close to the defect's image in the next cell. The values are for one frozen structure, whose spin can be gathered on fewer atoms than ESR finds. A real centre that hops or tunnels between like distortions shows their average, and one on another of the host's sites may differ.", "approximate_point_group": "C1", "shells": [{"nucleus": "³¹P", "count": 1, "role": "the defect's own and the one with the most spin in HSE06", "place_Å": "0.00 0.00 0.00", "neighbours": "1 O at 1.69 Å and 3 N at 1.70 to 1.81 Å", "spin_on_each_atom": {"HSE06": 0.462, "DD-PBE0": 0.467, "r²SCAN": 0.464, "PBEsol": 0.432}, "spin_in_its_sphere_in_HSE06": {"s": 0.14, "p": 0.153, "d": 0.038}, "isotropic_a_MHz": {"HSE06": 3189, "DD-PBE0": 3199, "r²SCAN": 3175, "PBEsol": 3117}, "axial_b_MHz": {"HSE06": 124, "DD-PBE0": 128, "r²SCAN": 123, "PBEsol": 105}, "principal_values_in_HSE06_MHz": [3437, 3086, 3043], "axis_of_b_in_HSE06": "0.59 -0.42 0.69"}, {"nucleus": "¹⁷O", "count": 1, "place_Å": "-1.50 0.15 0.76", "from_the_nearest_atom_with_the_most_spin_Å": 1.69, "neighbours": "1 Si at 1.65 Å and 1 P at 1.69 Å", "spin_on_each_atom": {"HSE06": 0.169, "DD-PBE0": 0.171, "r²SCAN": 0.167, "PBEsol": 0.164}, "spin_in_its_sphere_in_HSE06": {"s": 0.014, "p": 0.118}, "isotropic_a_MHz": {"HSE06": -130, "DD-PBE0": -133, "r²SCAN": -138, "PBEsol": -121}, "core's_part_of_a_in_HSE06_MHz": 19.9, "axial_b_MHz": {"HSE06": -26.8, "DD-PBE0": -27.1, "r²SCAN": -26.8, "PBEsol": -24.8}, "principal_values_in_HSE06_MHz": [-184, -105, -102], "axis_of_b_in_HSE06": "-0.53 -0.08 0.85", "quadrupole_coupling_eQVzz/h_MHz": {"HSE06": -5.96, "DD-PBE0": -6.01, "r²SCAN": -5.73, "PBEsol": -5.58}, "η_in_HSE06": 0.71}, {"nucleus": "¹⁴N", "count": 1, "place_Å": "0.73 -0.33 -1.62", "from_the_nearest_atom_with_the_most_spin_Å": 1.81, "neighbours": "2 Si at 1.71 Å and 1 P at 1.81 Å", "spin_on_each_atom": {"HSE06": 0.209, "DD-PBE0": 0.211, "r²SCAN": 0.207, "PBEsol": 0.203}, "spin_in_its_sphere_in_HSE06": {"s": 0.027, "p": 0.125}, "isotropic_a_MHz": {"HSE06": 80.4, "DD-PBE0": 81.4, "r²SCAN": 84.3, "PBEsol": 76.1}, "core's_part_of_a_in_HSE06_MHz": -8.71, "axial_b_MHz": {"HSE06": 9.97, "DD-PBE0": 10.1, "r²SCAN": 10.0, "PBEsol": 9.33}, "principal_values_in_HSE06_MHz": [100, 70.7, 70.2], "axis_of_b_in_HSE06": "0.73 -0.36 -0.58", "quadrupole_coupling_eQVzz/h_MHz": {"HSE06": -2.54, "DD-PBE0": -2.57, "r²SCAN": -2.44, "PBEsol": -2.33}, "η_in_HSE06": 0.57}, {"nucleus": "²⁹Si", "count": 1, "place_Å": "1.42 0.99 2.48", "from_the_nearest_atom_with_the_most_spin_Å": 3.02, "neighbours": "1 O at 1.62 Å and 3 N at 1.71 to 1.73 Å", "spin_on_each_atom": {"HSE06": 0.012, "DD-PBE0": 0.012, "r²SCAN": 0.013, "PBEsol": 0.014}, "spin_in_its_sphere_in_HSE06": {"s": 0.003, "p": 0.005, "d": 0.002}, "isotropic_a_MHz": {"HSE06": -29.7, "DD-PBE0": -28.6, "r²SCAN": -32.0, "PBEsol": -34.2}, "axial_b_MHz": {"HSE06": -2.02, "DD-PBE0": -1.98, "r²SCAN": -2.11, "PBEsol": -2.14}, "principal_values_in_HSE06_MHz": [-33.7, -27.8, -27.5], "axis_of_b_in_HSE06": "-0.20 -0.19 0.96"}, {"nucleus": "¹⁴N", "count": 1, "place_Å": "1.01 1.12 0.80", "from_the_nearest_atom_with_the_most_spin_Å": 1.7, "neighbours": "1 P at 1.70 Å and 2 Si at 1.73 to 1.75 Å", "spin_on_each_atom": {"HSE06": 0.046, "DD-PBE0": 0.046, "r²SCAN": 0.045, "PBEsol": 0.048}, "spin_in_its_sphere_in_HSE06": {"s": 0.008, "p": 0.02}, "isotropic_a_MHz": {"HSE06": 24.5, "DD-PBE0": 23.9, "r²SCAN": 26.9, "PBEsol": 26.8}, "core's_part_of_a_in_HSE06_MHz": -1.21, "axial_b_MHz": {"HSE06": 1.96, "DD-PBE0": 1.97, "r²SCAN": 1.91, "PBEsol": 1.9}, "principal_values_in_HSE06_MHz": [28.4, 22.6, 22.5], "axis_of_b_in_HSE06": "0.85 0.19 0.48", "quadrupole_coupling_eQVzz/h_MHz": {"HSE06": -3.02, "DD-PBE0": -3.05, "r²SCAN": -2.94, "PBEsol": -2.84}, "η_in_HSE06": 0.68}, {"nucleus": "¹⁷O", "count": 1, "place_Å": "3.06 0.75 -2.16", "from_the_nearest_atom_with_the_most_spin_Å": 3.82, "neighbours": "2 Si at 1.61 Å", "spin_on_each_atom": {"HSE06": 0.006, "DD-PBE0": 0.006, "r²SCAN": 0.007, "PBEsol": 0.008}, "spin_in_its_sphere_in_HSE06": {"s": 0.001, "p": 0.002}, "isotropic_a_MHz": {"HSE06": -7.28, "DD-PBE0": -6.93, "r²SCAN": -8.62, "PBEsol": -9.21}, "core's_part_of_a_in_HSE06_MHz": 0.29, "axial_b_MHz": {"HSE06": -0.64, "DD-PBE0": -0.63, "r²SCAN": -0.73, "PBEsol": -0.69}, "principal_values_in_HSE06_MHz": [-8.55, -6.79, -6.5], "axis_of_b_in_HSE06": "0.67 0.72 0.17", "quadrupole_coupling_eQVzz/h_MHz": {"HSE06": -5.21, "DD-PBE0": -5.24, "r²SCAN": -4.96, "PBEsol": -4.9}, "η_in_HSE06": 0.13}, {"nucleus": "²⁹Si", "count": 1, "place_Å": "0.19 -1.75 -2.40", "from_the_nearest_atom_with_the_most_spin_Å": 2.98, "neighbours": "1 O at 1.63 Å and 3 N at 1.71 to 1.72 Å", "spin_on_each_atom": {"HSE06": 0.012, "DD-PBE0": 0.011, "r²SCAN": 0.012, "PBEsol": 0.014}, "spin_in_its_sphere_in_HSE06": {"s": -0.001, "p": 0.002, "d": 0.004}, "isotropic_a_MHz": {"HSE06": 6.04, "DD-PBE0": 6.63, "r²SCAN": 5.82, "PBEsol": 3.97}, "axial_b_MHz": {"HSE06": -1.55, "DD-PBE0": -1.51, "r²SCAN": -1.61, "PBEsol": -1.7}, "principal_values_in_HSE06_MHz": [7.98, 7.2, 2.94], "axis_of_b_in_HSE06": "0.95 0.28 -0.12"}, {"nucleus": "²⁹Si", "count": 1, "place_Å": "-3.02 -0.09 0.14", "from_the_nearest_atom_with_the_most_spin_Å": 3.02, "neighbours": "1 O at 1.65 Å and 3 N at 1.72 to 1.73 Å", "spin_on_each_atom": {"HSE06": 0.005, "DD-PBE0": 0.004, "r²SCAN": 0.004, "PBEsol": 0.007}, "spin_in_its_sphere_in_HSE06": {"s": -0.001, "p": 0.001, "d": 0.002}, "isotropic_a_MHz": {"HSE06": 6.13, "DD-PBE0": 6.52, "r²SCAN": 5.73, "PBEsol": 4.47}, "axial_b_MHz": {"HSE06": -0.96, "DD-PBE0": -0.92, "r²SCAN": -0.98, "PBEsol": -1.14}, "principal_values_in_HSE06_MHz": [7.55, 6.61, 4.21], "axis_of_b_in_HSE06": "0.14 -0.01 0.99"}], "agreement_between_methods": {"about": "Each is against HSE06. The overlap is 1 − Σ|s − s′|/Σ(|s| + |s′|) over all atoms, and is 1 where their spins are the same. The counts and the mean are over the shells above that have a principal value of 5 MHz or more in HSE06, and the mean is of the changes' sizes, in the principal value whose axis lies nearest to that of HSE06's largest.", "DD-PBE0": {"overlap_of_the_atoms'_spins": 0.99, "shells_with_the_same_sign_of_a": "8 of 8", "same_strongest_shell": true, "mean_change_in_the_largest_principal_value_percent": 3}, "r²SCAN": {"overlap_of_the_atoms'_spins": 0.99, "shells_with_the_same_sign_of_a": "8 of 8", "same_strongest_shell": true, "mean_change_in_the_largest_principal_value_percent": 6}, "PBEsol": {"overlap_of_the_atoms'_spins": 0.96, "shells_with_the_same_sign_of_a": "8 of 8", "same_strongest_shell": true, "mean_change_in_the_largest_principal_value_percent": 13}}, "host_crystal": {"space_group": "Cmc2_1", "primitive_cell_Å": ["0.0000 0.0000 4.8559", "4.4423 2.7505 0.0000", "-4.4423 2.7505 0.0000"], "supercell_matrix": [[-2, 2, 1], [-2, -2, -1], [0, -2, 1]], "nearest_image_Å": 13.5}, "run_times": ["a rough start in PBEsol or PBEsol+U, an HSE06 relaxation, and the couplings in HSE06 and then in the three other methods, in VASP (160 atoms): 4,903 s on 16 vCPUs (AMD EPYC)."]}